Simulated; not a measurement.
{"material": "amorphous AlLuO₃ on SiGe", "family": "amorphous insulators on silicon, germanium and other cubic channels", "design": {"channel": "SiGe", "host": "Lu", "guest": "Al", "share": 0.5, "nitrogen": 0}, "what": "one periodic stack of amorphous AlLuO₃ and SiGe(001), with two interfaces", "formula": "Al26Lu26Ge44O94Si44", "method": "A stack is periodic, with two abrupt interfaces on SiGe(001), and has no native oxide, interlayer, hydrogen or fixed charge. The insulator has just enough extra anions to take the electrons of the faces' cut bonds. The channel is an unstrained, ordered cell of eight atoms, and not a random alloy. The insulator was melted and quenched between the faces by the learned potential PET-MAD, with every mass set to 25 u, under restraints that keep the channel whole, its back bonds free of anions, the anions apart and the film unpolarised. Then r²SCAN relaxed it for up to about eight steps at one k-point, with the channel's inner planes held, and lined up the two sides by the potentials at their atoms. The insulator's edges are medians over 6 cells of the glass alone, which PET-MAD quenched and r²SCAN relaxed. They are from PBE0 with 1/ε∞ of exact exchange, in one snapshot of PET-MAD's zero-point and 300 K vibrations. The channel's edges are HSE06's at r²SCAN's lattice, with the valence edge raised as spin–orbit coupling raises r²SCAN's. The code is our DFT code, but for the channel's lattice and spin–orbit shift and the glass's ε∞, which are VASP's.", "check_against_measurements": {"summary": "This method failed its check, against internal photoemission from one group on 12 channels and photoemission from seven groups on silicon. Between channels, a change in the insulator's conduction edge over the channel's valence edge was 0.68 eV off (root mean square), where 0.5 was allowed and predicting no change gives 0.70. A change of insulator was 0.69 eV off for electrons, against 0.64, and 0.87 for holes, against 0.92. Without silica, both were about twice as far off as predicting no change. Against internal photoemission, the conduction edges of insulators other than silica lay 0.5 eV too low on silicon, on average, and 0.5 eV too high on germanium. Barriers for holes were 0.7 eV too high on average, and Al₂O₃'s and HfO₂'s on silicon 0.9 to 2.3 eV too high. Nine of the alloy channels weren't compared, SiGe among them. The channel's gap, which the barrier for electrons subtracts, is unchecked, as are the density, the permittivity and the bonds.", "properties": {}}, "caveats": ["The potential feels no long-range field, and it sets where the ions near the interface end up, and so the interface's dipole. Melting eight pairs again in r²SCAN moved their mean barriers by up to 0.7 eV, and the standard errors leave that out.", "A stack has a gap if r²SCAN gives it over 0.3 eV at its one k-point. The others are averaged in, and the mean is unsound if they are the majority.", "By our own rule, a cell is partly crystallised if its cations' strongest Bragg peak is over half a perfect crystal's. Glassy ones have 0.15 to 0.4 of it, and some lie between.", "The hybrid's gaps of these glasses can miss those of real films by about 2 eV either way. Silica's is 9.9 eV against a measured 8.9 (Afanas'ev and Stesmans, 2000)."], "this_stack": {"electron_barrier_ev": 2.724, "hole_barrier_ev": 2.792, "r2scan_gap_at_one_k_point_ev": 0.369}, "mean_of_all_stacks": {"electron_barrier_ev": 2.439, "hole_barrier_ev": 3.077, "percent_with_a_gap": 90.0}, "partly_crystallised": false, "strongest_bragg_peak_of_the_cations": 0.157, "mean_atom_of_the_channel_faces": {"bonds_to_insulator_anions": 1.938, "bonds_to_insulator_cations": 0.0, "bonds_along_the_face": 0.0, "share_with_under_four_bonds": 0.125}, "largest_force_left_ev_angstrom": 0.273, "quench_ps": 14.1, "structure_from_learned_potential": {"lattice_angstrom": [[11.106, 0.0, 0.0], [0.0, 11.106, 0.0], [0.0, 0.0, 31.655]], "sites_fractional": [["Si", 0.0041, 0.9997, 0.4426], ["Ge", 0.3041, 0.28, 0.4424], ["Si", 0.0083, 0.4363, 0.4595], ["Ge", 0.2884, 0.7467, 0.4415], ["Si", 0.4887, 0.97, 0.4426], ["Ge", 0.7519, 0.2621, 0.4501], ["Si", 0.5105, 0.4985, 0.4293], ["Ge", 0.7199, 0.7125, 0.4342], ["Si", 0.1262, 0.3708, 0.4003], ["Ge", 0.389, 0.1161, 0.3969], ["Si", 0.1253, 0.8673, 0.4004], ["Ge", 0.3834, 0.6215, 0.3886], ["Si", 0.6367, 0.3674, 0.3928], ["Ge", 0.8781, 0.1303, 0.3996], ["Si", 0.6211, 0.8724, 0.3938], ["Ge", 0.8934, 0.603, 0.3988], ["Si", 0.0055, 0.2475, 0.3534], ["Ge", 0.2442, 0.9989, 0.3539], ["Si", 0.0032, 0.7467, 0.3539], ["Ge", 0.2404, 0.4982, 0.3518], ["Si", 0.5061, 0.247, 0.3515], ["Ge", 0.7506, 0.0047, 0.3532], ["Si", 0.5046, 0.7521, 0.3484], ["Ge", 0.7511, 0.5034, 0.3504], ["Si", 0.1223, 0.125, 0.307], ["Ge", 0.3778, 0.375, 0.307], ["Si", 0.1223, 0.625, 0.307], ["Ge", 0.3778, 0.875, 0.307], ["Si", 0.6223, 0.125, 0.307], ["Ge", 0.8778, 0.375, 0.307], ["Si", 0.6223, 0.625, 0.307], ["Ge", 0.8778, 0.875, 0.307], ["Si", 0.0027, 0.0, 0.2631], ["Ge", 0.2472, 0.25, 0.2631], ["Si", 0.0027, 0.5, 0.2631], ["Ge", 0.2472, 0.75, 0.2631], ["Si", 0.5027, 0.0, 0.2631], ["Ge", 0.7472, 0.25, 0.2631], ["Si", 0.5027, 0.5, 0.2631], ["Ge", 0.7472, 0.75, 0.2631], ["Si", 0.1223, 0.375, 0.2193], ["Ge", 0.3778, 0.125, 0.2193], ["Si", 0.1223, 0.875, 0.2193], ["Ge", 0.3778, 0.625, 0.2193], ["Si", 0.6223, 0.375, 0.2193], ["Ge", 0.8778, 0.125, 0.2193], ["Si", 0.6223, 0.875, 0.2193], ["Ge", 0.8778, 0.625, 0.2193], ["Si", 0.0027, 0.25, 0.1754], ["Ge", 0.2472, 0.0, 0.1754], ["Si", 0.0027, 0.75, 0.1754], ["Ge", 0.2472, 0.5, 0.1754], ["Si", 0.5027, 0.25, 0.1754], ["Ge", 0.7472, 0.0, 0.1754], ["Si", 0.5027, 0.75, 0.1754], ["Ge", 0.7472, 0.5, 0.1754], ["Si", 0.1223, 0.125, 0.1316], ["Ge", 0.3778, 0.375, 0.1316], ["Si", 0.1223, 0.625, 0.1316], ["Ge", 0.3778, 0.875, 0.1316], ["Si", 0.6223, 0.125, 0.1316], ["Ge", 0.8778, 0.375, 0.1316], ["Si", 0.6223, 0.625, 0.1316], ["Ge", 0.8778, 0.875, 0.1316], ["Si", 0.0109, 0.9936, 0.0866], ["Ge", 0.2506, 0.247, 0.0838], ["Si", 0.0093, 0.4934, 0.0879], ["Ge", 0.2497, 0.751, 0.0862], ["Si", 0.4938, 0.0105, 0.09], ["Ge", 0.748, 0.2511, 0.0876], ["Si", 0.5026, 0.5008, 0.0868], ["Ge", 0.7495, 0.7487, 0.0892], ["Si", 0.1263, 0.3729, 0.0386], ["Ge", 0.3764, 0.1179, 0.0382], ["Si", 0.1318, 0.8759, 0.0392], ["Ge", 0.3939, 0.6378, 0.0423], ["Si", 0.6217, 0.3778, 0.0428], ["Ge", 0.8893, 0.1269, 0.0468], ["Si", 0.6173, 0.8827, 0.053], ["Ge", 0.8869, 0.6269, 0.0486], ["Si", 0.974, 0.2671, 0.9974], ["Ge", 0.2814, 0.9719, 0.9836], ["Si", 0.014, 0.7303, 0.0013], ["Ge", 0.2364, 0.5371, 0.0013], ["Si", 0.5259, 0.232, 0.9993], ["Ge", 0.7295, 0.0192, 0.0111], ["Si", 0.5175, 0.7801, 0.0003], ["Ge", 0.7729, 0.494, 0.0031], ["O", 0.1686, 0.5571, 0.726], ["O", 0.9788, 0.0824, 0.6423], ["O", 0.5997, 0.7204, 0.7131], ["O", 0.9145, 0.4137, 0.8747], ["O", 0.1192, 0.6384, 0.9846], ["Lu", 0.1651, 0.1841, 0.7552], ["O", 0.7922, 0.7689, 0.6468], ["O", 0.093, 0.8163, 0.7825], ["O", 0.12, 0.4157, 0.6459], ["O", 0.0705, 0.8308, 0.6952], ["O", 0.3669, 0.7867, 0.8096], ["Al", 0.1139, 0.4232, 0.5906], ["O", 0.3231, 0.5075, 0.7983], ["Al", 0.7571, 0.3836, 0.6224], ["O", 0.2867, 0.714, 0.623], ["O", 0.6098, 0.1139, 0.7184], ["Al", 0.3522, 0.5681, 0.8979], ["O", 0.9328, 0.7628, 0.5415], ["O", 0.6576, 0.4639, 0.7168], ["Lu", 0.371, 0.9778, 0.7932], ["O", 0.8132, 0.4012, 0.7873], ["O", 0.4915, 0.5668, 0.5469], ["O", 0.7386, 0.0198, 0.6535], ["Al", 0.1869, 0.5035, 0.8295], ["Al", 0.8998, 0.4927, 0.8244], ["O", 0.5421, 0.0679, 0.8039], ["Lu", 0.7649, 0.6289, 0.6955], ["O", 0.7178, 0.7781, 0.487], ["O", 0.9159, 0.7675, 0.9668], ["O", 0.9645, 0.2183, 0.9496], ["O", 0.8301, 0.2284, 0.7057], ["O", 0.6355, 0.744, 0.9732], ["Lu", 0.2738, 0.3247, 0.6714], ["Lu", 0.9153, 0.7728, 0.7805], ["O", 0.6007, 0.807, 0.8303], ["Al", 0.1718, 0.7896, 0.6535], ["Lu", 0.5415, 0.7266, 0.5142], ["Al", 0.3335, 0.3493, 0.9326], ["O", 0.5057, 0.8831, 0.6529], ["O", 0.7714, 0.1652, 0.788], ["O", 0.6313, 0.1335, 0.988], ["Al", 0.0423, 0.856, 0.5665], ["Lu", 0.6419, 0.9094, 0.7073], ["O", 0.8625, 0.3976, 0.4643], ["O", 0.281, 0.0531, 0.5595], ["O", 0.2059, 0.2693, 0.9299], ["O", 0.6788, 0.0269, 0.8776], ["O", 0.565, 0.5703, 0.64], ["Al", 0.6048, 0.5652, 0.5851], ["Al", 0.1709, 0.8474, 0.7373], ["O", 0.9312, 0.1328, 0.8674], ["Lu", 0.315, 0.8661, 0.5782], ["O", 0.4756, 0.9103, 0.7413], ["O", 0.9108, 0.613, 0.7375], ["Al", 0.2974, 0.4925, 0.7441], ["Lu", 0.4876, 0.7006, 0.7672], ["O", 0.4215, 0.5524, 0.7147], ["O", 0.7792, 0.9498, 0.5564], ["O", 0.4095, 0.86, 0.9811], ["Lu", 0.8076, 0.1182, 0.9181], ["O", 0.413, 0.8495, 0.4606], ["O", 0.45, 0.2935, 0.5698], ["O", 0.9194, 0.9269, 0.4749], ["O", 0.8448, 0.9292, 0.8205], ["O", 0.7759, 0.9609, 0.961], ["Al", 0.6576, 0.4378, 0.7723], ["O", 0.1879, 0.346, 0.8407], ["Lu", 0.3738, 0.4235, 0.5305], ["Lu", 0.8795, 0.3717, 0.5366], ["O", 0.3626, 0.1558, 0.6469], ["Lu", 0.4461, 0.1186, 0.5374], ["Al", 0.8315, 0.8602, 0.514], ["Al", 0.7703, 0.8011, 0.9482], ["Al", 0.7236, 0.89, 0.8533], ["Al", 0.4953, 0.2322, 0.6206], ["O", 0.3, 0.2465, 0.4977], ["O", 0.2978, 0.1536, 0.8028], ["O", 0.3133, 0.5021, 0.9523], ["Al", 0.8865, 0.0839, 0.816], ["O", 0.0234, 0.5782, 0.4693], ["O", 0.4626, 0.677, 0.8877], ["O", 0.2153, 0.5841, 0.8747], ["O", 0.2918, 0.3342, 0.7382], ["O", 0.6543, 0.2714, 0.6422], ["O", 0.5001, 0.2184, 0.8701], ["Al", 0.45, 0.8062, 0.8558], ["O", 0.989, 0.5114, 0.5694], ["O", 0.5525, 0.0941, 0.5934], ["O", 0.0456, 0.5154, 0.8024], ["O", 0.1279, 0.2646, 0.5828], ["O", 0.4144, 0.4175, 0.8892], ["O", 0.8237, 0.5099, 0.6467], ["O", 0.5987, 0.5679, 0.7965], ["Al", 0.5633, 0.333, 0.9004], ["Al", 0.7102, 0.1617, 0.6785], ["Al", 0.7864, 0.4174, 0.908], ["O", 0.8207, 0.8631, 0.7283], ["O", 0.065, 0.3646, 0.5], ["O", 0.9164, 0.1927, 0.5291], ["Al", 0.5355, 0.0699, 0.8592], ["O", 0.8751, 0.2907, 0.6068], ["O", 0.1492, 0.1855, 0.6853], ["Lu", 0.8644, 0.6565, 0.5975], ["O", 0.7119, 0.2796, 0.9208], ["O", 0.2914, 0.7892, 0.7037], ["O", 0.8356, 0.6356, 0.8282], ["O", 0.991, 0.1588, 0.7821], ["Lu", 0.433, 0.7065, 0.6657], ["O", 0.2892, 0.6541, 0.4869], ["O", 0.5914, 0.6046, 0.455], ["O", 0.5614, 0.3129, 0.7815], ["O", 0.0045, 0.3556, 0.7338], ["O", 0.0323, 0.7889, 0.6178], ["O", 0.4762, 0.2953, 0.9548], ["O", 0.453, 0.3623, 0.6556], ["O", 0.75, 0.7864, 0.8945], ["O", 0.6527, 0.4547, 0.8799], ["O", 0.2359, 0.998, 0.7407], ["Lu", 0.6613, 0.6333, 0.8576], ["Lu", 0.3664, 0.9885, 0.6869], ["Lu", 0.1133, 0.1714, 0.5213], ["O", 0.532, 0.0487, 0.4817], ["Lu", 0.6313, 0.9161, 0.5995], ["O", 0.8752, 0.3701, 0.0054], ["Al", 0.0305, 0.5116, 0.7442], ["O", 0.4268, 0.9579, 0.8668], ["O", 0.4898, 0.8676, 0.5543], ["O", 0.6772, 0.7019, 0.5719], ["O", 0.1069, 0.0838, 0.4622], ["O", 0.2372, 0.9338, 0.6384], ["Al", 0.6198, 0.1661, 0.7715], ["Al", 0.8811, 0.2669, 0.7584], ["Lu", 0.3827, 0.3127, 0.8196], ["Lu", 0.1688, 0.1006, 0.6172], ["Lu", 0.0656, 0.2738, 0.8857], ["Al", 0.5327, 0.4687, 0.6832], ["O", 0.1717, 0.802, 0.5428], ["O", 0.4205, 0.4121, 0.4592], ["O", 0.714, 0.4517, 0.5741], ["O", 0.2253, 0.4957, 0.5605], ["Lu", 0.1233, 0.6246, 0.5238], ["O", 0.7802, 0.5237, 0.9489], ["Lu", 0.8748, 0.1005, 0.5841], ["Lu", 0.9136, 0.9064, 0.6688], ["Lu", 0.9866, 0.278, 0.6668], ["O", 0.0428, 0.0129, 0.5663]]}, "structure_after_r2scan": {"lattice_angstrom": [[11.106, 0.0, 0.0], [0.0, 11.106, 0.0], [0.0, 0.0, 31.655]], "sites_fractional": [["Si", 0.0018, 0.0008, 0.4407], ["Ge", 0.2947, 0.2827, 0.4412], ["Si", 0.9852, 0.4443, 0.4491], ["Ge", 0.2727, 0.7513, 0.4358], ["Si", 0.4747, 0.9686, 0.4411], ["Ge", 0.743, 0.2494, 0.4498], ["Si", 0.5035, 0.5001, 0.429], ["Ge", 0.7017, 0.7245, 0.4334], ["Si", 0.1222, 0.3639, 0.3988], ["Ge", 0.3835, 0.121, 0.3972], ["Si", 0.121, 0.8727, 0.3979], ["Ge", 0.3779, 0.6223, 0.3876], ["Si", 0.6308, 0.3641, 0.395], ["Ge", 0.8728, 0.1276, 0.3992], ["Si", 0.6081, 0.8772, 0.3925], ["Ge", 0.8681, 0.637, 0.3935], ["Si", 0.0008, 0.2426, 0.3523], ["Ge", 0.244, 0.0012, 0.3527], ["Si", 0.0057, 0.7541, 0.3509], ["Ge", 0.2378, 0.4944, 0.351], ["Si", 0.5041, 0.2477, 0.3511], ["Ge", 0.7486, 0.0022, 0.3525], ["Si", 0.501, 0.7495, 0.3474], ["Ge", 0.7461, 0.4956, 0.351], ["Si", 0.1223, 0.125, 0.307], ["Ge", 0.3778, 0.375, 0.307], ["Si", 0.1223, 0.625, 0.307], ["Ge", 0.3778, 0.875, 0.307], ["Si", 0.6223, 0.125, 0.307], ["Ge", 0.8778, 0.375, 0.307], ["Si", 0.6223, 0.625, 0.307], ["Ge", 0.8778, 0.875, 0.307], ["Si", 0.0027, 0.0, 0.2631], ["Ge", 0.2472, 0.25, 0.2631], ["Si", 0.0027, 0.5, 0.2631], ["Ge", 0.2472, 0.75, 0.2631], ["Si", 0.5027, 0.0, 0.2631], ["Ge", 0.7472, 0.25, 0.2631], ["Si", 0.5027, 0.5, 0.2631], ["Ge", 0.7472, 0.75, 0.2631], ["Si", 0.1223, 0.375, 0.2193], ["Ge", 0.3778, 0.125, 0.2193], ["Si", 0.1223, 0.875, 0.2193], ["Ge", 0.3778, 0.625, 0.2193], ["Si", 0.6223, 0.375, 0.2193], ["Ge", 0.8778, 0.125, 0.2193], ["Si", 0.6223, 0.875, 0.2193], ["Ge", 0.8778, 0.625, 0.2193], ["Si", 0.0027, 0.25, 0.1754], ["Ge", 0.2472, 0.0, 0.1754], ["Si", 0.0027, 0.75, 0.1754], ["Ge", 0.2472, 0.5, 0.1754], ["Si", 0.5027, 0.25, 0.1754], ["Ge", 0.7472, 0.0, 0.1754], ["Si", 0.5027, 0.75, 0.1754], ["Ge", 0.7472, 0.5, 0.1754], ["Si", 0.1223, 0.125, 0.1316], ["Ge", 0.3778, 0.375, 0.1316], ["Si", 0.1223, 0.625, 0.1316], ["Ge", 0.3778, 0.875, 0.1316], ["Si", 0.6223, 0.125, 0.1316], ["Ge", 0.8778, 0.375, 0.1316], ["Si", 0.6223, 0.625, 0.1316], ["Ge", 0.8778, 0.875, 0.1316], ["Si", 0.0044, 0.0001, 0.0868], ["Ge", 0.2445, 0.2524, 0.0851], ["Si", 0.006, 0.4936, 0.0874], ["Ge", 0.2529, 0.7488, 0.086], ["Si", 0.4973, 0.0068, 0.0907], ["Ge", 0.7471, 0.2517, 0.0877], ["Si", 0.5021, 0.5003, 0.0862], ["Ge", 0.7495, 0.7485, 0.0896], ["Si", 0.1201, 0.3709, 0.0375], ["Ge", 0.3854, 0.1349, 0.0418], ["Si", 0.1129, 0.8656, 0.0408], ["Ge", 0.3897, 0.6318, 0.0402], ["Si", 0.6239, 0.3775, 0.0419], ["Ge", 0.8829, 0.1298, 0.0445], ["Si", 0.6183, 0.8799, 0.0524], ["Ge", 0.8806, 0.6238, 0.0474], ["Si", 0.9713, 0.2654, 0.9949], ["Ge", 0.2928, 0.9558, 0.0129], ["Si", 0.0045, 0.7209, 0.9983], ["Ge", 0.2287, 0.5332, 0.0004], ["Si", 0.5316, 0.2353, 0.9973], ["Ge", 0.7263, 0.0167, 0.0099], ["Si", 0.5119, 0.7798, 0.0013], ["Ge", 0.7708, 0.4912, 0.0005], ["O", 0.1604, 0.5453, 0.7251], ["O", 0.9746, 0.0768, 0.6408], ["O", 0.5864, 0.7134, 0.7141], ["O", 0.9089, 0.4077, 0.8758], ["O", 0.1146, 0.636, 0.9818], ["Lu", 0.1552, 0.1751, 0.7568], ["O", 0.7793, 0.7685, 0.6443], ["O", 0.0828, 0.8026, 0.7834], ["O", 0.1238, 0.3992, 0.6467], ["O", 0.0628, 0.8262, 0.6964], ["O", 0.3553, 0.7847, 0.8123], ["Al", 0.1195, 0.4125, 0.5921], ["O", 0.3146, 0.5085, 0.7984], ["Al", 0.7583, 0.3769, 0.6217], ["O", 0.2775, 0.7022, 0.6255], ["O", 0.5985, 0.1114, 0.7186], ["Al", 0.3448, 0.5674, 0.8981], ["O", 0.9373, 0.7526, 0.5397], ["O", 0.6536, 0.46, 0.7171], ["Lu", 0.3602, 0.9738, 0.7953], ["O", 0.8059, 0.3957, 0.7877], ["O", 0.4904, 0.5578, 0.5454], ["O", 0.7328, 0.0092, 0.6576], ["Al", 0.1787, 0.5041, 0.8303], ["Al", 0.8922, 0.4851, 0.8253], ["O", 0.5291, 0.0689, 0.8046], ["Lu", 0.7563, 0.6281, 0.6965], ["O", 0.721, 0.7768, 0.4869], ["O", 0.9082, 0.7606, 0.9638], ["O", 0.9656, 0.2019, 0.949], ["O", 0.8249, 0.2219, 0.7059], ["O", 0.6213, 0.7493, 0.97], ["Lu", 0.2764, 0.314, 0.6749], ["Lu", 0.9054, 0.7609, 0.7818], ["O", 0.5898, 0.8046, 0.8302], ["Al", 0.1639, 0.7798, 0.6557], ["Lu", 0.552, 0.7222, 0.5174], ["Al", 0.3286, 0.3477, 0.9319], ["O", 0.4954, 0.8713, 0.6528], ["O", 0.7602, 0.161, 0.7876], ["O", 0.6268, 0.129, 0.9853], ["Al", 0.0451, 0.8431, 0.568], ["Lu", 0.6323, 0.9023, 0.7098], ["O", 0.8552, 0.3817, 0.4608], ["O", 0.2827, 0.0404, 0.5599], ["O", 0.2024, 0.2652, 0.9299], ["O", 0.6717, 0.0263, 0.8767], ["O", 0.5569, 0.5607, 0.6391], ["Al", 0.6018, 0.5538, 0.5849], ["Al", 0.1622, 0.8378, 0.7392], ["O", 0.9201, 0.1293, 0.8667], ["Lu", 0.3188, 0.8544, 0.5827], ["O", 0.4651, 0.9056, 0.743], ["O", 0.9035, 0.6039, 0.7375], ["Al", 0.289, 0.485, 0.7449], ["Lu", 0.4732, 0.6958, 0.7692], ["O", 0.4126, 0.5365, 0.7135], ["O", 0.7825, 0.9429, 0.5568], ["O", 0.3977, 0.8653, 0.9844], ["Lu", 0.7996, 0.1165, 0.9182], ["O", 0.3928, 0.852, 0.4579], ["O", 0.4546, 0.2725, 0.5693], ["O", 0.9201, 0.9279, 0.4744], ["O", 0.8324, 0.9241, 0.8186], ["O", 0.7717, 0.9569, 0.9599], ["Al", 0.6502, 0.4355, 0.7729], ["O", 0.1798, 0.347, 0.8416], ["Lu", 0.3757, 0.4046, 0.5318], ["Lu", 0.8886, 0.3738, 0.5356], ["O", 0.3609, 0.1441, 0.6473], ["Lu", 0.4593, 0.0884, 0.5414], ["Al", 0.8375, 0.857, 0.5138], ["Al", 0.7614, 0.7981, 0.9468], ["Al", 0.7131, 0.8884, 0.8526], ["Al", 0.4971, 0.2193, 0.6217], ["O", 0.2836, 0.2508, 0.496], ["O", 0.2822, 0.1472, 0.8057], ["O", 0.3066, 0.4997, 0.9518], ["Al", 0.8738, 0.0791, 0.8159], ["O", 0.9647, 0.5842, 0.4353], ["O", 0.4563, 0.6756, 0.8892], ["O", 0.2085, 0.5854, 0.8749], ["O", 0.2868, 0.3249, 0.7422], ["O", 0.6572, 0.2631, 0.6414], ["O", 0.4907, 0.2173, 0.8703], ["Al", 0.4415, 0.8046, 0.8577], ["O", 0.9931, 0.5048, 0.5738], ["O", 0.5605, 0.0796, 0.5974], ["O", 0.0369, 0.511, 0.8029], ["O", 0.1359, 0.2566, 0.5796], ["O", 0.4093, 0.418, 0.8888], ["O", 0.8151, 0.5083, 0.6461], ["O", 0.5911, 0.566, 0.7966], ["Al", 0.5574, 0.3328, 0.8989], ["Al", 0.7045, 0.1546, 0.6797], ["Al", 0.7786, 0.4165, 0.9081], ["O", 0.8102, 0.8421, 0.7273], ["O", 0.0449, 0.446, 0.4954], ["O", 0.9395, 0.198, 0.5274], ["Al", 0.5266, 0.0693, 0.8601], ["O", 0.8793, 0.2878, 0.6059], ["O", 0.1483, 0.1745, 0.6859], ["Lu", 0.8634, 0.6497, 0.5989], ["O", 0.7041, 0.28, 0.9217], ["O", 0.2832, 0.779, 0.7059], ["O", 0.8271, 0.6272, 0.8291], ["O", 0.9796, 0.1503, 0.7819], ["Lu", 0.4245, 0.6935, 0.6678], ["O", 0.2408, 0.6504, 0.4762], ["O", 0.5857, 0.6082, 0.4545], ["O", 0.5519, 0.3119, 0.7811], ["O", 0.9992, 0.3464, 0.7348], ["O", 0.0231, 0.7795, 0.6191], ["O", 0.4713, 0.295, 0.9545], ["O", 0.454, 0.349, 0.6555], ["O", 0.7424, 0.7852, 0.8932], ["O", 0.6495, 0.4482, 0.8765], ["O", 0.226, 0.989, 0.7426], ["Lu", 0.6528, 0.6305, 0.858], ["Lu", 0.3586, 0.9787, 0.689], ["Lu", 0.1304, 0.1402, 0.5231], ["O", 0.5289, 0.037, 0.4809], ["Lu", 0.6393, 0.8996, 0.604], ["O", 0.8843, 0.3805, 0.991], ["Al", 0.0231, 0.5033, 0.7451], ["O", 0.4206, 0.9562, 0.869], ["O", 0.4922, 0.8682, 0.5547], ["O", 0.6749, 0.6919, 0.5711], ["O", 0.1069, 0.0842, 0.4597], ["O", 0.2284, 0.9241, 0.6398], ["Al", 0.6084, 0.1647, 0.7718], ["Al", 0.8721, 0.2615, 0.7589], ["Lu", 0.3707, 0.308, 0.8191], ["Lu", 0.169, 0.0949, 0.6194], ["Lu", 0.0599, 0.266, 0.8856], ["Al", 0.5298, 0.4588, 0.6832], ["O", 0.1775, 0.7871, 0.5473], ["O", 0.4122, 0.4145, 0.4588], ["O", 0.7145, 0.4441, 0.5729], ["O", 0.2287, 0.4871, 0.5605], ["Lu", 0.1204, 0.6113, 0.5255], ["O", 0.7572, 0.5303, 0.9468], ["Lu", 0.8808, 0.0992, 0.5808], ["Lu", 0.9056, 0.9001, 0.6692], ["Lu", 0.9842, 0.2684, 0.6681], ["O", 0.0442, 0.9999, 0.5654]]}, "definitions": "The barrier for holes is the channel's valence edge less the insulator's, and that for electrons is the insulator's conduction edge less the channel's. By our own rule, the glass's valence edge passes over one filled level for every 20 anions, which in oxides usually puts it 0.2 to 0.7 eV under the highest, and with nitrogen can put it further. Its conduction edge passes over up to as many empty levels that are spread over fewer than ten atoms.", "run_times": ["r²SCAN and HSE06 on the channel's crystal in our DFT code (8 atoms): 40 s on 16 vCPUs (AMD EPYC).", "melt, quench and vibrations of the glass with PET-MAD, 6 runs (110 atoms): 2,992 to 3,443 s each on 4 vCPUs (AMD EPYC).", "r²SCAN relaxation of the glass in our DFT code, 6 runs (110 atoms): 153 to 963 s each on 16 vCPUs (AMD EPYC, Intel Xeon).", "levels of the glass in our DFT code, once with HSE06 and twice with dielectric-dependent PBE0, 6 runs (110 atoms): 305 to 1,086 s each on 16 vCPUs (AMD EPYC, Intel Xeon).", "melt and quench of the insulator on the channel with PET-MAD, 10 runs (234 atoms): 744 to 1,373 s each on 16 vCPUs (AMD EPYC, Intel Xeon).", "r²SCAN relaxation of the stack in our DFT code, 10 runs (234 atoms): 183 to 507 s each on 16 vCPUs (AMD EPYC, Intel Xeon)."]}